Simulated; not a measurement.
{"formula": "V4O5(AsO4)2", "space_group": "P1", "property": "electronic permittivity and Born charges", "method": {"name": "HSE06 perturbation theory, with the ions held, on the structure from r²SCAN, in its magnetic order", "program": "dft", "known_error": "In our tests of HSE06 on 15 magnetic insulators, beside four in which it gave no value or didn't finish, the electronic permittivity was typically 6% from the measured one, and no crystal's mean error was much over 10%, except in two compounds of Eu, whose values were 20 and 51% too high."}, "notes": ["The indices and the reflectance, at normal incidence, hold well below the gap and above the vibrations, and the polarisability is by Clausius and Mossotti's relation. A single permittivity is a mean over directions, and the single index and the reflectance follow from the mean electronic permittivity. The principal indices are listed lowest first, and the birefringence is their spread.", "Tensors have x along a and y in the plane of a and b, and a Born tensor is that of the atom at its site's listed position, with a row for each direction of the field. An element's sites are numbered in the structure's order.", "The structure's stability wasn't tested in HSE06.", "The remaining notes are on the crystal's structure and ground state.", "r²SCAN can choose the wrong magnetic order, or give one to a crystal that really has none."], "caution": "Some of these results are doubtful; see the notes after them.", "structure": {"cell": {"a": 4.938, "b": 4.955, "c": 8.803, "alpha": 79.54, "beta": 89.58, "gamma": 80.66}, "sites": [["V", "1a", 0, 0, 0], ["V", "1a", 0.1971, 0.1664, 0.3865], ["V", "1a", 0.4942, 0.2846, 0.7416], ["V", "1a", 0.7703, 0.8267, 0.3251], ["As", "1a", 0.5175, 0.4963, 0.0959], ["As", "1a", 0.952, 0.7339, 0.685], ["O", "1a", 0.0302, 0.039, 0.2126], ["O", "1a", 0.1922, 0.619, 0.0416], ["O", "1a", 0.2384, 0.1371, 0.895], ["O", "1a", 0.2866, 0.6481, 0.7305], ["O", "1a", 0.3799, 0.2028, 0.5835], ["O", "1a", 0.4669, 0.8062, 0.4063], ["O", "1a", 0.5186, 0.266, 0.2646], ["O", "1a", 0.6775, 0.7675, 0.1193], ["O", "1a", 0.6867, 0.326, 0.9636], ["O", "1a", 0.7923, 0.9296, 0.8109], ["O", "1a", 0.8051, 0.4628, 0.6663], ["O", "1a", 0.9364, 0.9455, 0.5045], ["O", "1a", 0.9975, 0.4849, 0.3652]], "relaxed_in": "r²SCAN", "starting_structure": "a calculated one from the Materials Project"}, "values": {"electronic_permittivity": 4.71, "refractive_index": 2.17, "principal_refractive_indices": [2.093, 2.14, 2.272], "birefringence": 0.179, "reflectance_below_the_gap": 0.136, "electronic_polarisability_Å3_per_formula_unit": 27.6, "electronic_permittivity_tensor": [[4.73, -0.36, -0.14], [-0.36, 4.8, 0.05], [-0.14, 0.05, 4.59]], "born_charges_e": [{"site": "V1", "mean": 4.54, "tensor": [[4.18, -0.78, -0.57], [0, 4.07, -0.29], [-0.65, -0.26, 5.38]]}, {"site": "V2", "mean": 5.29, "tensor": [[5.27, -1.63, 0.29], [-0.05, 6.13, 0.53], [-0.19, 0.62, 4.47]]}, {"site": "V3", "mean": 4.57, "tensor": [[4.83, -0.22, -0.08], [0.53, 4.2, -0.04], [0.12, 0.48, 4.67]]}, {"site": "V4", "mean": 4.54, "tensor": [[5.57, -0.31, -0.65], [-1.21, 4.19, 0.64], [-0.42, 0, 3.88]]}, {"site": "As1", "mean": 4.05, "tensor": [[3.98, 0.54, -0.07], [-0.6, 4.38, -0.01], [0.21, 0.22, 3.79]]}, {"site": "As2", "mean": 4.3, "tensor": [[4.02, 0.73, -0.33], [-0.73, 4.37, 0.04], [-0.26, -0.2, 4.5]]}, {"site": "O1", "mean": -2.65, "tensor": [[-2.2, -0.62, 0.14], [-1.04, -1.95, -0.89], [-0.13, -0.65, -3.81]]}, {"site": "O2", "mean": -1.87, "tensor": [[-1.92, 0.84, -0.41], [1.1, -2.45, 0.45], [-0.48, 0.47, -1.22]]}, {"site": "O3", "mean": -1.91, "tensor": [[-2.38, -0.54, 1.27], [-0.73, -1.03, 0.62], [1.84, 0.7, -2.3]]}, {"site": "O4", "mean": -1.82, "tensor": [[-2.05, 0.84, -0.16], [1.07, -2.26, 0.2], [-0.2, 0.05, -1.17]]}, {"site": "O5", "mean": -1.96, "tensor": [[-1.35, -0.28, -0.83], [-0.53, -1.23, -0.98], [-1.23, -1.15, -3.32]]}, {"site": "O6", "mean": -2.44, "tensor": [[-3.92, 1.38, 0.95], [1.83, -2.17, -0.49], [0.72, -0.14, -1.23]]}, {"site": "O7", "mean": -1.97, "tensor": [[-1.98, 0.04, 0.66], [0.14, -1.92, 0.71], [0.66, 0.68, -2.01]]}, {"site": "O8", "mean": -2.04, "tensor": [[-2.12, -0.99, -0.17], [-0.78, -1.97, -0.47], [-0.18, -0.44, -2.03]]}, {"site": "O9", "mean": -2.15, "tensor": [[-1.99, 0.8, -0.2], [0.75, -2.27, -0.56], [0, -0.61, -2.18]]}, {"site": "O10", "mean": -2.1, "tensor": [[-1.66, 0.52, -0.4], [0.61, -2.38, -0.62], [-0.29, -0.65, -2.25]]}, {"site": "O11", "mean": -1.98, "tensor": [[-2.84, -1.41, 0.5], [-1.01, -1.91, 0.24], [0.28, 0.27, -1.21]]}, {"site": "O12", "mean": -2.19, "tensor": [[-1.83, -0.68, 0.37], [-0.74, -1.7, 0.53], [0.35, 0.39, -3.06]]}, {"site": "O13", "mean": -2.21, "tensor": [[-1.62, 1.77, -0.32], [1.39, -4.1, 0.4], [-0.15, 0.22, -0.9]]}]}, "ground_state": {"method": "r²SCAN", "program": "dft", "energy_above_hull_meV_per_atom": 24, "magnetic_order": "antiferromagnetic", "kind_of_order_is_decided_in_this_method": false}, "notes_on_the_results": {"notes": ["For one entry of the Born tensor of the site O13, r²SCAN gives −1.64 e and HSE06 gives −4.10 e. So large a difference is rare in our runs, and either calculation's Born charges may be far off, as may any figure that rests on them.", "Where the gap without exact exchange is narrow or closed, as it is here, HSE06's electronic permittivity can be far off.", "The remaining notes are on the crystal's structure and ground state.", "The magnetic order is undecided, since the lowest states are too close to rank with confidence.", "The gap depends on the order: in r²SCAN and on the same k-points, another state, with a net moment of 4.0 μB per formula unit, has a gap that is 0.09 eV narrower.", "Without a U, the gap in r²SCAN of a compound with moments on an open d shell can be several times too narrow."]}, "run_times": {"this_property": ["HSE06 single point (38 atoms, 24 k-points, spin-polarised): 68 s on 16 vCPUs (AMD EPYC).", "HSE06 DFPT permittivity and Born charges with their ground state (38 atoms, 24 k-points, further k-points of its own for the field's response, spin-polarised): 22 min on 32 vCPUs (Intel Xeon).", "Together these used 12 vCPU-hours."]}}